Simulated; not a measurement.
{"step": "CH2* → CH* + H*", "face": "ZrSi₂(021)", "about": "Part of a network of reactions for the thermal atomic layer deposition of ZrSi2 on itself. The slab was cut from the crystal at rev-vdW-DF2's lattice (a = 3.698, b = 14.789, c = 3.674 Å), and is 8.9 Å thick, with its lowest 56% of atoms held and Si outermost. In rev-vdW-DF2 it had the lowest surface energy, by only 2.8%, of 36 endings of 9 low-index faces that aren't polar, each in its smallest cell, at chemical potentials midway between those of the film's equilibria with its two neighbouring solids. In rev-vdW-DF2's tests of this slab with Cl, CO and an adatom, a finer k-mesh than the energies' moved an energy of adsorption by up to 0.02 eV (1.3%), a wider cell (where the site was the same) by 0.03 eV (2.3%), and more held layers by 0.10 eV (7.1%), where the percentages are of those energies' mean size. By rev-vdW-DF2's static energies this ending would take up more Si even at the film's Si-poor limit, so a lone fragment here binds to a face that would probably be partly covered.", "method": "Plane-wave PAW DFT in our DFT code. rev-vdW-DF2 made the structures and vibrations, from starts that learned potentials proposed, and r²SCAN+rVV10, optB88-vdW and RPBE are single points on those structures. optB88-vdW is close kin to rev-vdW-DF2, so their agreement shows little, and RPBE has no dispersion, so it binds large fragments too weakly. A star marks what is adsorbed. Each fragment is alone in its cell on a clean face, where a film that grows is crowded and rough. Energies are electronic, with no zero-point energy unless they say so. The slab is Zr18Si36, with its lowest 30 atoms held, in a cell of 0.92 nm² by 25 Å, with a dipole correction. Its k-mesh is 2×2 shifted for structures and 3×3 for energies, which are extrapolated from a Gaussian smearing of 0.2 eV. Each energy had a search for lower electronic states. rev-vdW-DF2's also tested for a magnet, and the other methods have spin only where it found one. Wavenumbers are with the slab held still, so by the reduced mass the stretch of a bond to one of its atoms is too low, by up to about half where that atom is much the lighter. Reactants and products are each at their lowest found, and apart, from runs that aren't among those timed here. Atoms count as bonded within 1.22 times the sum of their covalent radii plus 0.1 Å, and hollows of different stacking aren't told apart.", "search": "The learned potential PET-MAD began 18 scans and 40 guesses with the bonds half made, and refined the lowest, which it also tried at 24 other places. Another learned potential climbed from 32 copies of the lowest tops. DFT tried 1 of the lowest paths, and a lower one may exist. Moves between sites and conformers are taken to be faster than the step. One calculator jumped between all these structures, which is the likely cause of any warning on its trajectory's energy.", "known_errors": ["Against 15 barriers of small molecules on Ru, Rh, Ir and NiAl, derived from measurements (three are those of functionals that match molecular beams, one of them RPBE), the mean absolute error was 0.41 eV (46% of the mean size) in rev-vdW-DF2, 0.50 (55%) in r²SCAN+rVV10, 0.35 (39%) in optB88-vdW and 0.16 (18%) in RPBE. On average rev-vdW-DF2 put the 7 from the gas 0.56 eV (77%) too low, the 5 splittings on the surface 0.29 eV (31%) too low and the 3 recombinations 0.28 eV (22%) too high. In rev-vdW-DF2, 29 differences between them of over 0.2 eV (0.87 on average) were 58% off, and 86% had the right sign. So rev-vdW-DF2 missed our pass mark (0.2 eV and 25%, with differences under 50% off and 85% right in sign). RPBE met it. Trends between faces are barely tested. No measured case had a halogen, a precursor or a large ligand, or was on Mo or a silicide.", "A random 162 steps were searched again on PET-MAD alone, about three times as hard and from another seed. In rev-vdW-DF2 its top was over 0.1 eV lower (about 14% of a typical barrier) in 24, and that much higher in 11. Only 10 of the lower ones were converged saddles that lead to the products, and those were at most 0.5 eV lower.", "As a test of the program alone, VASP made r²SCAN+rVV10 single points on the same structures for 1099 steps of smaller fragments without spin. Its barriers differed from our DFT code's by a mean 0.004 eV (0.6% of their mean size), and by at most 0.03."], "outcome": "The top is a saddle that was converged on DFT's forces, with a negative curvature along its mode. DFT relaxations from its two sides gave the structures before and after it. Those could stop at 0.05 eV/Å, so either may be a shelf and no true minimum.", "top_above_the_reactants_eV": {"rev-vdW-DF2": 0.76, "r²SCAN+rVV10": 0.88, "optB88-vdW": 0.83, "RPBE": 0.88, "range": "0.12 eV, 14% of their mean size (0.12 eV without RPBE)"}, "reaction_energy_eV": {"rev-vdW-DF2": -0.38, "r²SCAN+rVV10": -0.44, "optB88-vdW": -0.32, "RPBE": -0.29, "range": "0.15 eV, 42% of their mean size (0.12 eV without RPBE)", "signs": "agree"}, "rates": {"about": "By transition-state theory, at kT/h over the highest in free energy of the top and the two sides, with no tunnelling, diffusion or count of equivalent paths. Where two fragments meet, a constant is per site, and is to be multiplied by both coverages. The adsorbate's atoms vibrate harmonically on a rigid slab, with imaginary modes and those under 50 cm⁻¹ raised to that, which understates the entropy of what is loosely bound.", "°C": [200, 300, 400], "forward": {"rev-vdW-DF2_zero_point_change_to_the_top_eV": -0.14, "rev-vdW-DF2_prefactor_over_the_top_at_300_°C_per_s": "4.5e+12", "log10_rate_constant_per_s": {"rev-vdW-DF2": [6.0, 7.2, 8.0], "r²SCAN+rVV10": [4.7, 6.1, 7.1], "optB88-vdW": [5.2, 6.6, 7.5], "RPBE": [4.7, 6.1, 7.1], "range": [1.3, 1.1, 0.9], "range_without_RPBE": [1.3, 1.1, 0.9]}}, "backward": {"rev-vdW-DF2_zero_point_change_to_the_top_eV": -0.04, "rev-vdW-DF2_prefactor_over_the_top_at_300_°C_per_s": "7.9e+12", "log10_rate_constant_per_s": {"rev-vdW-DF2": [1.2, 3.3, 4.8], "r²SCAN+rVV10": [-0.8, 1.6, 3.3], "optB88-vdW": [1.1, 3.2, 4.7], "RPBE": [0.9, 3.0, 4.5], "range": [2.0, 1.7, 1.5], "range_without_RPBE": [2.0, 1.7, 1.5]}}}, "in_rev-vdW-DF2": {"apart": {"CH2*": "C to 1 Si and 1 Zr", "CH*": "C to 2 Si and 2 Zr", "H*": "H to 1 Si and 1 Zr"}, "along_the_path": {"before": {"eV_against_the_top_on_the_structures_mesh": -0.63, "parting_C1–H2_Å": 1.12, "bonded": "C to 1 Si and 2 Zr; H to 1 Zr"}, "top": {"eV_against_the_top_on_the_structures_mesh": 0.0, "parting_C1–H2_Å": 1.63, "bonded": "C to 1 Si and 2 Zr; H to 1 Si and 1 Zr"}, "after": {"eV_against_the_top_on_the_structures_mesh": -0.46, "parting_C1–H2_Å": 2.66, "bonded": "C to 1 Si and 2 Zr; H to 1 Si and 1 Zr"}}, "at_the_top": {"bonds_to_the_slab_Å": {"C1–Si(s)": [1.86], "C1–Zr(s)": [2.35, 2.37], "H2–Si(s)": [1.89], "H2–Zr(s)": [1.99]}, "own_bonds_Å": {"C1–H3": 1.1}, "bader_charge_e": -1.51, "bader_charges_e": {"C1": -1.4, "H2": -0.18, "H3": 0.06}, "work_function_eV": {"clean": 4.95, "with_it": 4.76}, "d_band_centre_of_the_bonded_atoms_when_clean_eV": 1.31, "largest_move_of_a_slab_atom_Å": 0.17, "wavenumbers_cm-1": "1109i 336 380 568 617 762 907 1432 3018", "structure_Å": "C1 0.00 0.00 0.50; H2 0.50 -1.54 0.39; H3 0.34 0.00 1.55; Zr(s) -0.87 -1.52 -1.07; Zr(s) 1.13 1.43 -1.01; Si(s) -1.52 0.99 0.10; Si(s) 1.36 -2.99 -0.48"}}, "run_times": ["a search for a fragment's poses with the learned potential PET-MAD (57 atoms): 198 s on 16 vCPUs (Intel Xeon).", "a search for a step's saddles with the learned potential PET-MAD (57 atoms): 523 s on 16 vCPUs (AMD EPYC).", "rev-vdW-DF2 search for a saddle and its ends in our DFT code, with the learned potential PET-MAD choosing the steps (57 atoms): 443 s on 16 vCPUs (Intel Xeon).", "rev-vdW-DF2 relaxation of a slab in our DFT code (54 atoms): 18 s on 16 vCPUs (AMD EPYC).", "rev-vdW-DF2 single point on a slab in our DFT code, with a search for lower electronic states, 3 runs (54 to 57 atoms): 11 to 195 s each on 16 vCPUs (AMD EPYC, Intel Xeon).", "r²SCAN+rVV10 single point on a slab in our DFT code, with a search for lower electronic states, 2 runs (54 to 57 atoms): 81 to 105 s each on 16 vCPUs (Intel Xeon).", "optB88-vdW single point on a slab in our DFT code, with a search for lower electronic states, 2 runs (54 to 57 atoms): 50 to 62 s each on 16 vCPUs (Intel Xeon).", "RPBE single point on a slab in our DFT code, with a search for lower electronic states, 2 runs (54 to 57 atoms): 14 to 16 s each on 16 vCPUs (AMD EPYC).", "searches for saddles and their ends with a learned potential, and not DFT (57 atoms): 19 s on one shared H100.", "rev-vdW-DF2 force constants of an adsorbate by finite differences in our DFT code (57 atoms): 172 s on 16 vCPUs (AMD EPYC)."]}